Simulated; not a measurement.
{"material": "amorphous Si₉₀C₁₀ at 2.202 g/cm³", "family": "covalent amorphous films", "design": {"base": "Si", "second": "C", "second_percent": 10, "third": null, "third_percent": 0, "fourth": null, "fourth_percent": 0, "packing": 93}, "nominal_atomic_percent": {"C": 10.0, "Si": 90.0}, "method": "One cell of this glass, which learned potentials quenched from the melt and DFT then relaxed. One cell's values scatter about the glass's. Springs hindered gas molecules from forming while it was hot, and where there is Si they also hinder any O from bonding to C or H. The density is an input. So fast a quench leaves far more dangling bonds than a real film has, and the composition may really crystallise or unmix. VASP then calculated the cells in r²SCAN+rVV10 at one k-point, without spin. A cell counts as relaxed if no force is over 0.15 eV/Å. A learned potential proposes how the ions follow a strain or a field, and directions in which it slides are pinned. That can leave one cell's modulus a fifth too high. The moduli are Voigt's averages, an upper bound. Neighbours are counted within 0.4 Å of the sum of their covalent radii but not across four-membered rings, and their means are over the atoms other than hydrogen. The mean bond length averages each kind of bond's median, and leaves out bonds to hydrogen. The formation energy is from the elements' crystals and molecules, whose runs had their own cutoff and k-meshes, with no correction. The electrons' responses are plain r²SCAN's. The spectrum is of independent electrons on a finer mesh, with the empty bands raised by HSE06's shift. The index is at 633 nm, from ε∞ in a finite field, with that spectrum's dispersion. A defect's absorption can pull a cell's index below √ε∞.", "check_against_measurements": {"summary": "Against measurements on deposited films, at their measured densities, this method's mean error, and its root-mean-square error in a change, were: Young's modulus 15% high and 31% (9 cases, and 4 with no value); index 31% high and 76% (10 cases, and 7 with no value); dielectric constant κ 4% low and 23% (13 cases, and 1 with no value). Over amorphous materials of all sorts, they were 1% high and 2% for 50 bond lengths, and 1% high and 13% for 53 coordination numbers. The index did no better than predicting no change. No formation energy or thermal conductivity was compared.", "properties": {"Young's modulus": {"bar": "missed, with an error in a change of 31%, against a bar of 22% and 143% for predicting no change", "least_change_taken_as_resolved": "37%"}, "dielectric constant κ": {"bar": "missed, with an error in a change of 23%, against a bar of 15% and 40% for predicting no change", "least_change_taken_as_resolved": "27%"}, "mean bond length": {"bar": "missed, with an error in a change of 2.7% among films, against a bar of 2% and 22% for predicting no change", "least_change_taken_as_resolved": "4%"}, "mean coordination number": {"bar": "missed, with an error in a change of 13% (15% among films), against a bar of 10% and 69% for predicting no change", "least_change_taken_as_resolved": "17%"}}, "failed": {"refractive index": "an error in a change of 76%, against a bar of 3.5% and 18% for predicting no change"}}, "atoms_in_the_cell": {"C": 10, "Si": 90}, "density_g_per_cm3": 2.202, "youngs_modulus_gpa": 117.279, "mean_coordination": 3.94, "mean_bond_length_angstrom": 2.305, "formation_energy_ev_per_atom": 0.301, "pressure_gpa": -4.513, "bulk_modulus_gpa": 62.7, "shear_modulus_gpa": 49.349, "hse06_gap_between_levels_at_gamma_ev": 0.343, "failures": ["It gave no response to a field. Its gap in r²SCAN is under 0.25 eV, which is too narrow for a finite field."], "structure_from_the_learned_potential": {"cubic_cell_side_angstrom": 12.592, "positions_angstrom": {"C": [[5.32, 1.284, 1.777], [7.797, 1.436, 5.457], [4.72, 0.622, 4.949], [9.896, 12.181, 4.262], [7.056, 3.994, 0.958], [6.212, 3.298, 3.801], [8.354, 1.278, 2.224], [4.028, 11.312, 2.361], [6.879, 11.615, 3.617], [5.475, 3.002, 6.864]], "Si": [[4.402, 6.63, 4.667], [12.32, 4.036, 3.495], [11.671, 1.719, 9.063], [2.867, 5.044, 7.708], [1.968, 2.364, 6.214], [3.267, 8.513, 10.677], [10.964, 6.943, 11.019], [5.799, 0.247, 0.139], [3.5, 9.727, 3.212], [9.065, 8.255, 4.511], [5.247, 12.496, 3.224], [2.155, 6.469, 11.238], [7.358, 10.628, 2.056], [6.542, 6.447, 7.386], [8.261, 0.325, 3.909], [7.447, 3.957, 11.668], [6.009, 7.434, 1.483], [8.348, 0.526, 7.076], [6.417, 4.145, 7.944], [0.104, 4.062, 0.108], [4.769, 4.505, 3.464], [0.706, 8.511, 8.242], [5.48, 8.482, 3.704], [6.002, 2.111, 5.342], [1.562, 4.688, 5.791], [12.237, 5.914, 4.887], [2.929, 1.166, 4.414], [0.424, 3.163, 10.449], [2.269, 4.431, 3.54], [9.844, 6.202, 7.893], [11.967, 11.826, 6.915], [3.462, 1.813, 2.052], [4.239, 6.854, 7.051], [0.194, 10.061, 9.959], [7.772, 4.413, 4.044], [11.545, 11.906, 9.19], [8.6, 6.292, 11.241], [3.06, 10.888, 7.822], [1.228, 5.188, 9.412], [5.182, 10.726, 0.949], [10.279, 1.452, 1.832], [0.549, 7.825, 3.77], [8.218, 1.834, 10.687], [2.343, 10.75, 10.442], [0.145, 6.439, 12.523], [5.428, 4.043, 10.36], [10.111, 6.546, 5.634], [6.423, 10.368, 4.979], [2.232, 1.801, 11.194], [9.394, 12.526, 11.617], [10.946, 9.287, 11.26], [4.223, 2.063, 9.846], [11.128, 9.917, 0.947], [1.076, 12.181, 3.614], [0.264, 8.27, 1.471], [6.769, 2.468, 2.123], [1.073, 10.264, 6.695], [4.936, 11.774, 6.375], [7.977, 9.807, 8.524], [5.466, 5.146, 1.268], [2.659, 8.35, 1.505], [11.293, 2.499, 5.011], [4.537, 8.651, 0.067], [12.468, 1.547, 6.829], [8.287, 7.116, 0.942], [8.571, 4.867, 1.815], [9.157, 9.016, 2.154], [3.166, 8.555, 8.295], [2.486, 12.282, 1.705], [2.534, 6.728, 3.21], [11.424, 12.334, 0.292], [11.975, 6.576, 8.895], [2.429, 3.266, 0.424], [9.591, 10.801, 9.993], [7.998, 12.528, 0.889], [11.336, 0.525, 3.706], [8.81, 4.011, 7.633], [6.583, 11.902, 8.238], [6.112, 0.703, 10.271], [8.027, 7.383, 9.033], [1.463, 9.95, 4.432], [7.682, 6.435, 5.207], [8.414, 9.807, 6.155], [9.374, 2.051, 8.686], [10.861, 3.714, 1.592], [3.828, 2.851, 7.628], [8.962, 2.984, 5.472], [1.474, 12.302, 12.105], [3.868, 4.95, 12.06], [9.875, 11.607, 5.959]]}}, "structure_relaxed_by_dft": {"cubic_cell_side_angstrom": 12.592, "positions_angstrom": {"C": [[5.321, 1.284, 1.76], [7.783, 1.432, 5.461], [4.716, 0.626, 4.952], [9.899, 12.247, 4.328], [7.062, 3.998, 0.951], [6.202, 3.298, 3.801], [8.359, 1.286, 2.221], [4.021, 11.322, 2.364], [6.88, 11.614, 3.619], [5.485, 3.016, 6.871]], "Si": [[4.391, 6.623, 4.656], [12.316, 4.019, 3.488], [11.675, 1.695, 9.065], [2.867, 5.052, 7.702], [1.956, 2.369, 6.226], [3.289, 8.493, 10.678], [10.98, 6.936, 11.024], [5.811, 0.235, 0.13], [3.492, 9.736, 3.218], [9.073, 8.263, 4.499], [5.249, 12.503, 3.222], [2.157, 6.465, 11.227], [7.355, 10.631, 2.052], [6.545, 6.47, 7.35], [8.238, 0.346, 3.909], [7.459, 3.966, 11.659], [6.006, 7.438, 1.507], [8.335, 0.522, 7.083], [6.436, 4.175, 7.939], [0.103, 4.068, 0.097], [4.752, 4.496, 3.462], [0.715, 8.5, 8.255], [5.456, 8.496, 3.723], [5.996, 2.118, 5.335], [1.54, 4.714, 5.807], [12.216, 5.9, 4.887], [2.917, 1.175, 4.416], [0.428, 3.161, 10.432], [2.251, 4.454, 3.565], [9.871, 6.22, 7.879], [11.96, 11.804, 6.937], [3.45, 1.802, 2.039], [4.248, 6.852, 7.029], [0.229, 10.062, 9.994], [7.768, 4.418, 4.046], [11.55, 11.883, 9.214], [8.606, 6.281, 11.24], [3.063, 10.861, 7.835], [1.236, 5.183, 9.412], [5.177, 10.73, 0.949], [10.288, 1.465, 1.808], [0.514, 7.828, 3.789], [8.207, 1.83, 10.67], [2.401, 10.748, 10.44], [0.159, 6.445, 12.526], [5.444, 4.053, 10.336], [10.068, 6.51, 5.601], [6.423, 10.363, 5.002], [2.24, 1.812, 11.189], [9.382, 12.527, 11.598], [10.956, 9.285, 11.266], [4.234, 2.058, 9.861], [11.144, 9.94, 0.946], [1.09, 12.16, 3.63], [0.257, 8.279, 1.485], [6.77, 2.467, 2.11], [1.066, 10.254, 6.715], [4.936, 11.76, 6.382], [7.993, 9.795, 8.522], [5.465, 5.154, 1.274], [2.646, 8.355, 1.526], [11.267, 2.504, 5.03], [4.532, 8.651, 0.091], [12.456, 1.526, 6.817], [8.277, 7.118, 0.945], [8.581, 4.877, 1.826], [9.159, 9.028, 2.138], [3.167, 8.53, 8.298], [2.467, 12.283, 1.695], [2.5, 6.739, 3.213], [11.417, 12.365, 0.266], [11.983, 6.577, 8.893], [2.432, 3.279, 0.422], [9.593, 10.791, 9.997], [8.012, 12.518, 0.884], [11.354, 0.519, 3.668], [8.839, 4.018, 7.625], [6.591, 11.875, 8.235], [6.107, 0.683, 10.278], [8.042, 7.367, 9.014], [1.48, 9.933, 4.456], [7.652, 6.451, 5.169], [8.413, 9.788, 6.154], [9.377, 2.045, 8.664], [10.862, 3.727, 1.591], [3.818, 2.852, 7.642], [8.938, 2.98, 5.45], [1.499, 12.3, 12.097], [3.881, 4.958, 12.052], [9.876, 11.578, 6.005]]}}, "run_times": ["melt and quenches on learned NEPs in LAMMPS, and an anneal on PET-MAD-S 1.6, 6 runs (100 atoms): 2,763 to 4,478 s each on 4 vCPUs (AMD EPYC, Intel Xeon).", "r²SCAN+rVV10 relaxation in VASP, 6 runs (100 atoms): 329 to 2,093 s each on 16 vCPUs (AMD EPYC, Intel Xeon).", "r²SCAN response to a field in VASP (100 atoms): 1,730 s on 16 vCPUs (AMD EPYC).", "r²SCAN+rVV10 force constants in VASP (100 atoms): 445 s on 16 vCPUs (Intel Xeon).", "r²SCAN+rVV10 elastic constants in VASP, 6 runs (100 atoms): 721 to 1,201 s each on 16 vCPUs (AMD EPYC, Intel Xeon).", "HSE06 levels in VASP, 4 runs (100 atoms): 66 to 137 s each on 16 vCPUs (AMD EPYC, Intel Xeon).", "r²SCAN optical spectrum in VASP, 4 runs (100 atoms): 371 to 573 s each on 16 vCPUs (AMD EPYC, Intel Xeon).", "r²SCAN response to a field in VASP, with no result, 3 runs: 58 to 115 s each on 16 vCPUs (AMD EPYC, Intel Xeon)."]}